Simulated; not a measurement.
{"formula": "In2SbAs", "space_group": "P-4m2", "property": "core-level shift in X-ray photoemission", "of": {"line": "In 3d", "reference": "indium, in space group 139"}, "method": {"name": "r²SCAN without spin–orbit coupling, with a core electron taken out of one atom in a supercell of 32 atoms, and the valence electrons relaxed (ΔSCF). Our own script subtracts the reference crystal's result", "program": "VASP 6.6.1", "known_error": "In our tests on 43 lines of metals it missed the measured shifts by 0.3 eV on average, and Pd's and Pt's in intermetallics were about 0.6 too high."}, "notes": ["A positive shift is a higher binding energy than the reference's. The initial-state part is from the level's depth in the ground state, and the screening part is positive where the hole is screened less well than in the reference. Satellites, vibrations and surfaces are left out.", "The level's depth is from the crystal's own cell, and the screening part from two runs of the supercell with the same settings, with the hole and without. There the hole's atom is a species of its own, and the others may have softer PAW files.", "The reference was calculated at its measured structure."], "caution": "Some of these results are doubtful; see the notes after them.", "structure": {"cell": {"a": 4.456, "c": 6.309}, "sites": [["In", "2g", 0, 0.5, 0.2669], ["Sb", "1a", 0, 0, 0], ["As", "1c", 0.5, 0.5, 0.5]], "relaxed_in": "r²SCAN+rVV10", "starting_structure": "an ordered model of a disordered alloy, made by putting other elements into a structure from the Materials Project or the Crystallography Open Database and relaxing it with the learned potential PET-OMat"}, "values": {"binding_energy_from_the_fermi_level_eV": 444.0, "binding_energy_shift_eV": 0.1, "initial_state_part_eV": -0.17, "screening_part_eV": 0.28, "counted_from": "the Fermi level", "reference_counted_from": "the Fermi level"}, "ground_state": {"method": "r²SCAN+rVV10", "program": "our DFT code", "energy_above_hull_meV_per_atom": 23, "magnetic_order": "none"}, "notes_on_the_results": {"notes": ["The crystal has too few states at the Fermi level to take the hole's electron, so the supercell is left charged, with no correction for that. The energies may be too low by 0.1 to 0.3 eV.", "The remaining notes are on the crystal's structure and ground state.", "Another structure of this formula, one from Alexandria in space group I-42d, lies 13 meV per atom below the crystal.", "The ground state's bands, in r²SCAN+rVV10, touch or overlap only slightly, and that functional can close a real gap."]}, "run_times": {"this_property": ["VASP, r²SCAN ground state with its core levels, 2 runs: 42 s (1 atom, 20×20×20 k-mesh) and 65 s (4 atoms, 1,694 k-points) on 16 vCPUs (AMD EPYC).", "VASP, r²SCAN ΔSCF core-level binding energy from a ground state and a core-hole run, 3 runs: from 2.3 min (32 atoms, 3×3×3 k-mesh) to 4.8 min (27 atoms, 75 k-points) on 16 vCPUs, summing to 10 min.", "Together these used 3.1 vCPU-hours.", "Its runs, timed or not, include those on its reference."]}}